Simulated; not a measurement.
{"formula": "CsAuCl2", "space_group": "P6_3/mmc", "property": "refractive index and optical absorption", "method": {"name": "r²SCAN+rVV10 by independent particles, moved to HSE06's gap, without excitons, local fields, phonons or spin–orbit coupling", "program": "dft", "known_error": "In our tests on 54 crystals with direct gaps over 1.2 eV, it missed the refractive index measured below the gap by 3% on average, while Abbe numbers were about a quarter too high, and absorption near the edge was often only half the measured."}, "notes": ["If p, d or f levels of Au form a band edge, spin–orbit coupling mixes them, which can brighten a weak or forbidden transition, though not one that parity forbids, and can shrink the spread between polarisations.", "The onsets rest on HSE06's gap, which is too narrow in such halides, and leave out excitons, which lower a real edge and so take back part of that error. In our tests on five, that gap lay from 1.5 eV under the measured edge of absorption to 0.3 above it.", "The remaining notes are on the crystal's structure and ground state.", "In our tests on compounds of Rh, Ir, Pd, Pt or Au with oxygen or a halogen, the gap in r²SCAN+rVV10 was typically 30 to 50% narrower than HSE06's, which may itself be too wide.", "With spin–orbit coupling a gap in r²SCAN+rVV10 is usually too narrow, so it needn't be nearer the real one than the gap without."], "caution": "Some of these results are doubtful; see the notes after them.", "structure": {"cell": {"a": 5.605, "c": 13.879}, "sites": [["Cs", "2a", 0, 0, 0], ["Au", "2c", "1/3", "2/3", 0.25], ["Cl", "4f", "1/3", "2/3", 0.0868]], "relaxed_in": "r²SCAN+rVV10", "starting_structure": "a calculated one, made by putting other elements into a structure from the Materials Project or the Crystallography Open Database and relaxing it with the learned potential PET-OMat"}, "values": {"refractive_index_at_long_wavelengths": 1.56, "electronic_permittivity": 2.43, "refractive_index_at_589_nm": 1.58, "refractive_index_at_589_nm_by_polarisation": {"across c": 1.53, "along c": 1.68}, "birefringence_at_long_wavelengths": 0.143, "birefringence_at_589_nm": 0.153, "abbe_number": 37, "onset_of_direct_absorption_at_1_per_μm_eV": 5.5, "onset_above_band_gap_eV": 0.52, "onset_of_direct_absorption_at_10_per_μm_eV": 6.18, "direct_absorption_at_589_nm_per_μm": 0, "efficiency_of_an_ideal_solar_cell_0.5_μm_thick_by_direct_absorption_percent": 0.0}, "ground_state": {"method": "r²SCAN+rVV10", "program": "dft", "energy_above_hull_meV_per_atom": 167, "magnetic_order": "none"}, "notes_on_the_results": {"notes": ["Every transition is moved up by 1.04 eV, which makes the least direct gap 4.98 eV, as in HSE06. That is also its band gap.", "The transition across r²SCAN+rVV10's least direct gap, at Γ, is forbidden or nearly so: its Kane energy 2|p|²/m is under 0.01 eV. The first transition at that point whose mean Kane energy is 1 eV or more lies 1.57 eV higher.", "Direct absorption that is under 1 per μm, but can still matter in a thick piece, begins at the least direct gap of 4.98 eV.", "Some polarisation reaches 1 per μm at 5.45 eV, and at 5.68 eV all of them do, a spread of 0.23 eV. By axis, it is first reached at 5.45 eV across c and 5.68 eV along c.", "Up to 12 eV, the mean ε₂, smoothed by 0.1 eV, has peaks of 4.2 at 8.4 eV, 2.0 at 10.5 eV and 1.9 at 11.3 eV.", "Spin–orbit coupling, which is left out, narrows the least direct gap by 0.25 eV, and may move the onsets by as much."]}, "run_times": {"this_property": ["HSE06 single point with band energies (8 atoms, 32 k-points, bands at 3 k-points): 27 s on 16 vCPUs (Intel Xeon).", "r²SCAN+rVV10 single point with independent-particle optics (8 atoms, 50 k-points, 104 bands, k·p interpolation between the k-points): 58 s on 4 vCPUs (Intel Xeon).", "r²SCAN+rVV10 single point with independent-particle optics (8 atoms, 50 k-points, 1 k-point for the optics, 28 empty bands): 28 s on 4 vCPUs (Intel Xeon).", "Together these used 13 vCPU-minutes."]}}